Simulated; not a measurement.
{"formula": "CmFe2AsN", "space_group": "Cmcm", "property": "relaxed structure and formation energy", "method": {"name": "r²SCAN", "program": "dft", "known_error": "On compounds of Pa to Cm in our tests, with or without rVV10, it missed over 50 measured formation enthalpies by 0.07 to 0.08 eV per atom and 147 volumes by 2.2% on average."}, "notes": ["DFT took every step of the relaxation. No distortion of lower symmetry was looked for, except any that an order of spins or orbitals brings, so the crystal may be unstable against one.", "The values with spin–orbit coupling rest on a further run, with no atom moved and the spins started along c. All the others leave it out. With Pa to Cm we haven't tested the coupling's effect on the formation energy against measurement, and it can differ much between functionals and between programs.", "The hull is built from a list of measured and predicted phases of these elements, in the same method. Most of those were relaxed by a learned potential and then loosely by DFT, which in a few left the potential's cell as it was.", "In our tests the cohesive energies of 22 transition metals missed by 0.4 eV per atom on average, and a compound carries its elements' errors in proportion.", "In our tests the cohesive energies of Th to Cm missed by up to 1 eV per atom.", "The density takes Cm's mass number as 247.", "The states at the Fermi level are averaged over about 0.1 eV.", "Our list of phases has no other structure of this formula, so none was compared.", "Nearly all the compounds of Cm from which the hull is built are copies of like elements' compounds, so a missing competing phase is likelier than usual.", "Curium has no stable isotope, so this crystal is radioactive.", "A non-collinear magnetic order, of which none was calculated, may be lower.", "r²SCAN can give a metal moments that are too large, or that the real one lacks, and can choose the wrong order."], "caution": "Some of these results are doubtful; see the notes after them.", "values": {"formation_energy_eV_per_atom": -0.719, "energy_above_hull_meV_per_atom": 0, "cohesive_energy_eV_per_atom": 4.87, "band_gap_eV": 0.0, "states_at_fermi_level_per_eV_per_atom": 0.39, "unenhanced_sommerfeld_coefficient_mJ_per_K2_per_mol_of_atoms": 0.93, "density_g_per_cm3": 10.26, "volume_Å3_per_atom": 14.49, "magnetic_order": "ferrimagnetic", "kind_of_order_is_decided_in_this_method": false, "net_moment_μB_per_formula_unit": 6.8, "formation_energy_with_spin_orbit_eV_per_atom": -0.712, "band_gap_with_spin_orbit_eV": 0.0, "states_at_fermi_level_with_spin_orbit_per_eV_per_atom": 0.4, "dimensions_of_bonding": 3, "is_polar": false, "nearest_neighbours_Å": {"Fe–N": 1.93, "Fe–As": 2.41, "Cm–N": 2.57}, "neighbours": {"Cm": "4 N at 2.57 Å and 3 As (1 at 3.03 and 2 at 3.13 Å)", "Fe": "1 N at 1.93 Å, 3 As (1 at 2.41 and 2 at 2.42 Å) and 3 Fe (2 at 2.63 and 1 at 2.93 Å) [FeNAs₃ tetrahedron, angles 95 to 114°]", "As": "6 Fe (2 at 2.41 and 4 at 2.42 Å) and 3 Cm (1 at 3.03 and 2 at 3.13 Å)", "N": "2 Fe at 1.93 Å (180° apart) and 4 Cm at 2.57 Å"}, "shortest_distances_of_other_pairs_Å": {"Cm–Fe": 3.18, "Cm–Cm": 3.56}, "lowest_mixture_of_other_formulas": [{"formula": "CmAs", "space_group": "Fm-3m", "share_of_atoms": 0.4, "formation_energy_eV_per_atom": -1.618}, {"formula": "FeN", "space_group": "F-43m", "share_of_atoms": 0.343, "formation_energy_eV_per_atom": -0.15, "structure_is_from": "the Materials Project"}, {"formula": "Fe8N", "space_group": "I4/mmm", "share_of_atoms": 0.257, "formation_energy_eV_per_atom": -0.06, "structure_is_from": "the Materials Project"}], "energy_above_that_mixture_meV_per_atom": -5}, "structure": {"cell": {"a": 3.561, "b": 11.207, "c": 7.261}, "sites": [["Cm", "4c", 0, 0.465, 0.25], ["Fe", "8f", 0, 0.1692, 0.0481], ["As", "4c", 0, 0.7354, 0.25], ["N", "4a", 0, 0, 0]], "relaxed_in": "r²SCAN", "before_relaxation": {"source": "a calculated one, made by putting other elements into a structure from the Materials Project or the Crystallography Open Database, with its cell estimated from like compounds, by learned potentials and a fit to DFT's volumes", "space_group": "Cmcm", "cell": {"a": 3.746, "b": 11.119, "c": 7.179}, "sites": [["Cm", "4c", 0, 0.4532, 0.25], ["Fe", "8f", 0, 0.1609, 0.0537], ["As", "4c", 0, 0.729, 0.25], ["N", "4a", 0, 0, 0]]}}, "notes_on_the_results": {"notes": ["Through its 3 As and 4 N, Cm shares faces with 2 Cm, edges with 2 Cm and 10 Fe, and corners with 8 Cm and 6 Fe. Through its 3 As and 1 N, Fe shares edges with 5 Cm and 3 Fe, and corners with 3 Cm and 10 Fe (Fe–As/N–Fe 95 to 180°).", "The formation energy is relative to antiferromagnetic distorted double hcp Cm, ferromagnetic bcc Fe, black As (not its usual form) and N₂ molecules.", "The relaxed crystal is itself among the listed phases, one built by analogy with a form of LaFe₂AsN.", "The magnetic order is undecided, since the lowest states are too close to rank with confidence."]}, "run_times": {"relaxation_and_ground_state": ["r²SCAN single point, 8 runs (10 atoms, spin-polarised): from 67 s (72 k-points) to 4.6 min (288 k-points, light settings) on 4 vCPUs (Intel Xeon), summing to 25 min.", "r²SCAN single point, 22 runs (spin-polarised): from 28 s (10 atoms, 288 k-points, light settings) to 3.8 min (10 atoms, 600 k-points) on 16 vCPUs, summing to 29 min.", "r²SCAN relaxation, 9 runs (spin-polarised): from 1.9 min (10 atoms, 240 k-points, 5 steps) to 9.9 min (10 atoms, 240 k-points, 9 steps) on 16 vCPUs, summing to 50 min.", "r²SCAN single point with band energies (10 atoms, 600 k-points, bands at 424 k-points, spin-polarised): 2.6 min on 16 vCPUs (Intel Xeon).", "r²SCAN single point with density of states (10 atoms, 144 k-points, 1,152-point k-mesh for the density of states, spin-polarised): 96 s on 16 vCPUs (Intel Xeon).", "r²SCAN+SOC single point with density of states (10 atoms, 144 k-points, 1,152-point k-mesh for the density of states): 13 min on 16 vCPUs (Intel Xeon).", "Together these used 27 vCPU-hours."]}}